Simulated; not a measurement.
{"formula": "YHfSbO6", "space_group": "P-31c", "property": "Seebeck coefficient against doping and temperature", "of": {"carriers": "holes"}, "method": {"name": "Boltzmann equation at a constant relaxation time, on HSE06's bands with spin–orbit coupling, as our own script fitted them to its levels and r²SCAN's", "program": "The DFT code and BoltzTraP2 26.3.1", "known_error": "In our only tests with gaps over 1 eV in r²SCAN, on three oxides and TiCoSb, whose gaps reach 2.2 eV, it fell short of all 14 measured coefficients, typically by a third. Our checks add no k-points between the lines that a note describes, so a value can occasionally be off by several times what they show, above all where many bands cross near an edge, as in a supercell."}, "notes": ["Each mass is that of one parabolic band with as many holes and the same conductivity or Seebeck coefficient.", "The values without an axis are for grains of all orientations side by side.", "While one sign of carrier conducts, the coefficient depends on how the relaxation time changes with energy, and not on its length. The second set of values has scattering in proportion to the density of states, which in doped crystals missed measurements by more, nearly always falling short, and sometimes had the wrong sign.", "Doping only moves the Fermi level in the static crystal's bands, which is crude at 10²¹ per cm³. Phonon drag and polarons are left out, and whether the crystal can be so doped or so heated isn't calculated.", "The remaining notes are on the crystal's structure and ground state.", "The gap in r²SCAN is typically 20 to 30% too narrow, by our tests."], "caution": "Some of these results are doubtful; see the notes after them.", "values": {"net_doping_per_cm3": [1e+18, 1e+19, 1e+20, 1e+21], "seebeck_coefficient_microvolt_per_K": {"300 K": [818, 619, 421, 225], "600 K": [868, 670, 471, 272], "900 K": [891, 692, 494, 294]}, "seebeck_coefficient_with_scattering_by_density_of_states_microvolt_per_K": {"300 K": [803, 605, 407, 218], "600 K": [876, 677, 479, 282], "900 K": [900, 702, 503, 304]}, "seebeck_coefficient_by_axis_microvolt_per_K": {"a": {"300 K": [821, 623, 424, 228], "600 K": [868, 670, 471, 272], "900 K": [892, 694, 495, 296]}, "c": {"300 K": [816, 618, 419, 224], "600 K": [868, 670, 471, 272], "900 K": [890, 691, 493, 294]}}, "conductivity_over_relaxation_time_1e18_per_ohm_m_s": {"300 K": [0.0055, 0.055, 0.55, 5.2], "600 K": [0.0044, 0.044, 0.44, 4.3], "900 K": [0.0037, 0.037, 0.37, 3.7]}, "conductivity_over_relaxation_time_by_axis_1e18_per_ohm_m_s": {"a": {"300 K": [0.0029, 0.029, 0.29, 2.8], "600 K": [0.0023, 0.023, 0.23, 2.3], "900 K": [0.002, 0.02, 0.2, 1.9]}, "c": {"300 K": [0.011, 0.11, 1.1, 10], "600 K": [0.0085, 0.085, 0.85, 8.3], "900 K": [0.0072, 0.072, 0.72, 7.1]}}, "fermi_level_below_the_valence_band_top_eV": {"300 K": [-0.19, -0.13, -0.07, -0.01], "600 K": [-0.43, -0.31, -0.19, -0.07], "900 K": [-0.68, -0.5, -0.32, -0.14]}, "conductivity_mass_in_electron_masses": {"300 K": [5.1, 5.1, 5.1, 5.4], "600 K": [6.4, 6.4, 6.4, 6.6], "900 K": [7.6, 7.6, 7.6, 7.7]}, "seebeck_mass_in_electron_masses": {"300 K": [12, 12, 12, 12], "600 K": [9.1, 9.1, 9.1, 8.8], "900 K": [7.2, 7.2, 7.2, 7.0]}, "highest_power_factor_over_relaxation_time_1e10_W_per_m_K2_s": {"300 K": 27, "600 K": 32, "900 K": 32}, "doping_at_that_power_factor_per_cm3": {"300 K": 1e+21, "600 K": 1e+21, "900 K": 1e+21}, "seebeck_coefficient_at_that_power_factor_microvolt_per_K": {"300 K": 225, "600 K": 272, "900 K": 294}, "gap_of_these_bands_eV": 5.48}, "structure": {"cell": {"a": 5.339, "c": 9.635}, "sites": [["Y", "2b", 0, 0, 0], ["Hf", "2c", "1/3", "2/3", 0.25], ["Sb", "2d", "2/3", "1/3", 0.25], ["O", "12i", 0.0139, 0.3627, 0.6369]], "relaxed_in": "r²SCAN", "starting_structure": "a calculated one from the Alexandria database"}, "ground_state": {"method": "r²SCAN", "program": "dft", "energy_above_hull_meV_per_atom": 72, "magnetic_order": "none"}, "notes_on_the_results": {"notes": ["The holes are so heavy that they may hop rather than move in bands, which the calculation assumes.", "The bands are r²SCAN's, corrected by a fit to HSE06's own levels at 36 k-points. Near the edges the fit misses a point that is left out of it by about 4 meV, on average.", "The bands have a gap of 5.48 eV, against a gap of 4.37 eV in r²SCAN with spin–orbit coupling.", "Within 0.3 eV of their top, the valence bands have maxima at Γ (one valley), at a point near k = (0.32, 0, 0) (one valley), at Γ (one valley, 0.03 eV lower), at Γ (one valley, 0.05 eV lower) and further off at other points. Here k is in the reciprocal axes of the conventional cell. Valleys with a barrier of under 15 meV between them count as one. Where two bands cross, the interpolation can make the crossing look like a valley.", "The sums count the calculated bands' states within 1.2 eV of the band edges, with BoltzTraP2's limit on the Fermi function's argument (fd._FD_XMAX) set to 60. For the second set, our script finds the mean squared velocity at each energy in bins of 0.005 meV, on up to eight randomly shifted k-meshes.", "BoltzTraP2 interpolated the bands from 312 k-points that symmetry leaves distinct, and misses further points near the edges by about 2 meV. The crystal's lattice planes lie up to 9.6 Å apart, so each k-point near a band edge was put on a line of 16 across the zone, at right angles to those planes. As a check, the sums were repeated with lines of half as many, and with a Fourier series that is smoother from one line to the next, each time with other random shifts. That changes the given tables of Seebeck coefficients and conductivities by 4% or less, with a coefficient's size taken as at least 86 μV/K and at most 500.", "The highest power factor is sought among the dopings of 10¹⁷ to 10²¹ per cm³ that give the coefficient the carriers' own sign, and leave the Fermi level within 0.5 eV of the gap. At 300, 600 and 900 K it is still rising at one of those limits."]}, "run_times": {"this_property": ["r²SCAN+SOC single point with band energies, 7 runs (18 atoms, 48 k-points): from 11 s (bands at 3 k-points) to 31 s (bands at 28 k-points) on 16 vCPUs, summing to 2.2 min.", "Gaussian-process model of a hybrid's correction to the bands, 3 runs: 1 to 2 s each on 4 vCPUs (Intel Xeon), summing to 4 s.", "HSE06+SOC single point with band energies, 3 runs (18 atoms, 18 k-points, light settings): from 95 s to 4.0 min (both of those: bands at 9 k-points) on 16 vCPUs, summing to 9.6 min.", "r²SCAN+SOC single point with band energies, 3 runs (18 atoms, 48 k-points): from 23 s (bands at 70 k-points) to 47 s (bands at 71 k-points) on 16 vCPUs (Intel Xeon), summing to 1.9 min.", "BoltzTraP2, band interpolation and Boltzmann transport, 3 runs (18 atoms, 16 bands): from 39 s (168 irreducible k-points) to 40 s (312 irreducible k-points) on 4 vCPUs (AMD EPYC), summing to 2.0 min.", "BoltzTraP2, band interpolation and search for valleys (18 atoms, 16 bands, 106 irreducible k-points): 3 s on 4 vCPUs (AMD EPYC).", "Together these used 3.8 vCPU-hours."]}}